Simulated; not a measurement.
{"formula": "KH", "space_group": "Fm-3m", "property": "relaxed structure and ground state", "method": {"name": "PBE+D3", "program": "dft", "in_general": "The crystal is relaxed with density functional theory in a plane-wave PAW code, using PBE+D3, with spin. That is PBE, a GGA functional, with the D3(BJ) correction for dispersion forces. DFT starts from a learned potential's guess (PET-MAD or PET-OMat) where that lies near the starting structure, and from the starting structure too where the guess goes far. A few collinear magnetic orders are tried wherever a moment survives, and the relaxation keeps the starting symmetry unless such an order lowers it. All this is at 0 K, for perfectly ordered crystals, without zero-point energy, spin–orbit coupling or a Hubbard U."}, "structure": {"cell": {"a": 5.585}, "sites": [["K", "4a", 0, 0, 0], ["H", "4b", 0.5, 0.5, 0.5]], "relaxed_in": "PBE+D3", "starting_structure": "a measured one from the Crystallography Open Database", "before_relaxation": {"space_group": "Fm-3m", "cell": {"a": 5.7}, "sites": [["K", "4a", 0, 0, 0], ["H", "4b", 0.5, 0.5, 0.5]]}}, "values": {"volume_Å3_per_atom": 21.77, "density_g_per_cm3": 1.53, "formation_energy_eV_per_atom": -0.269, "band_gap_eV": 3.44, "least_direct_gap_eV": 3.44, "magnetic_order": "none"}, "measured": ["Measured at an unlisted temperature: a = 5.700 Å (Wyckoff, Crystal Structures, volume 1, 1963; COD 9008653). The relaxed volume is 5.9% smaller."], "notes_on_the_results": {"notes": ["Relaxed KH: space group Fm-3m, 2 atoms in the primitive cell, 21.77 Å³ per atom, 1.53 g/cm³", "Neighbours: K has 6 H at 2.79 Å [KH₆ octahedron]. H has 6 K at 2.79 Å. The shortest K–K distance is 3.95 Å.", "Formation energy: −0.269 eV per atom, from bcc K (space group Im-3m) and H₂ molecules.", "Magnetism: no moments survive from a start with parallel spins.", "Band gap (PBE+D3): 3.44 eV, direct, at L."]}, "run_times": {"this_calculation": ["PBE+D3 single point (2 atoms, 6×6×6 k-mesh, spin-polarised): 3 s on 4 vCPUs (AMD EPYC).", "PBE+D3 relaxation, 2 runs (2 atoms): 3 s (6×6×6 k-mesh, 5 steps) and 3 s (1,024 k-points, 2 steps) on 4 vCPUs (AMD EPYC).", "PBE+D3 single point with band energies, 3 runs (2 atoms, 6×6×6 k-mesh): from 2 s (bands at 22 k-points) to 4 s (bands at 13 k-points) on 4 vCPUs, summing to 10 s.", "s-dftd3, D3 dispersion energies at several volumes (2 atoms): 1 s on 4 vCPUs (AMD EPYC).", "Together these used 80 vCPU-seconds."]}}